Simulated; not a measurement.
{"formula": "Ag3AsSe4", "space_group": "Pmn2_1", "property": "band gap under pressure", "method": {"name": "r²SCAN+rVV10, from cells of slightly less and more volume with the shape and atoms relaxed, at 0 K", "program": "dft", "known_error": "In our tests of r²SCAN on nine mostly stiff crystals without moments, the gap's dE/d ln V was on average 1.0 eV from the measured one and its dE/dP 7 meV per GPa, though a soft crystal's error per GPa can be many times that."}, "notes": ["The remaining notes are on the crystal's structure and ground state.", "r²SCAN+rVV10 puts Cu's and Ag's filled d levels too high, so such a compound's gap is typically 0.6 to 1.1 eV too narrow, and can close."], "caution": "Some of these results are doubtful; see the notes after them.", "values": {"gap_slope_with_pressure_meV_per_GPa": 22.5, "gap_slope_with_log_volume_eV": -0.97, "least_direct_gap_slope_with_log_volume_eV": -2.52, "hydrostatic_bulk_modulus_GPa": 43.1}, "structure": {"cell": {"a": 7.97, "b": 7.409, "c": 6.664}, "sites": [["Ag", "2a", 0, 0.1627, 0], ["Ag", "4b", 0.2001, 0.2792, 0.3701], ["As", "2a", 0, 0.7996, 0.3993], ["Se", "2a", 0, 0.0755, 0.5756], ["Se", "2a", 0, 0.8132, 0.0466], ["Se", "4b", 0.2354, 0.6292, 0.4978]], "relaxed_in": "r²SCAN+rVV10", "starting_structure": "a guess, made by putting other elements into another crystal's structure, and relaxing or resizing it with learned potentials"}, "ground_state": {"method": "r²SCAN+rVV10", "program": "dft", "energy_above_hull_meV_per_atom": 39, "band_gap_eV": 0.33, "magnetic_order": "none"}, "notes_on_the_results": {"notes": ["With 1% less and more volume (steps of 0.01 in ln V), and the shape and atoms relaxed, the pressure changes by +0.45 and −0.42 GPa, which is a bulk modulus of 43.1 GPa. Each 1% of volume changes a by 0.45%, b by 0.13% and c by 0.41%.", "The r²SCAN+rVV10 gap changes by +9 meV when squeezed and by −10 meV when stretched, so dE/d ln V is −0.97 eV and dE/dP is 22.5 meV per GPa.", "The least direct gap changes by +25 meV when squeezed and by −26 meV when stretched, so its dE/d ln V is −2.52 eV and its dE/dP is 58.5 meV per GPa.", "Its elastic constants didn't settle whether the structure is mechanically stable, and these results are for it with its symmetry kept.", "A slope of under 1 eV in the volume is within the method's error, so even its sign is unsure.", "The remaining notes are on the crystal's structure and ground state.", "An estimate puts this formula's other structure higher. It rests on a stored DFT result in the DFT code's r²SCAN, shifted by a fit to the scale of the DFT code's r²SCAN+rVV10. Only the shift depends on a structure that a learned potential relaxed."]}, "run_times": {"this_property": ["r²SCAN+rVV10 relaxation in a fixed cell, 8 runs (16 atoms, 120 k-points): from 19 s (1 step) to 60 s (6 steps) on 16 vCPUs (AMD EPYC), summing to 5.2 min.", "r²SCAN+rVV10 single point with band energies, 3 runs (16 atoms, 72 k-points, bands at 32 k-points): 14 to 17 s each on 16 vCPUs (AMD EPYC), summing to 45 s.", "Together these used 95 vCPU-minutes."]}}